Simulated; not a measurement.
{"formula": "YScB4", "space_group": "P6/mmm", "property": "optical response and colour of a metal", "method": {"name": "r²SCAN", "program": "dft", "known_error": "In our tests on 21 metals, its reflectance near 633 nm missed the measured one by 4 percentage points in the median, but by 19 to 28 in copper, TiN and AuAl₂, and in an earlier test by 38 in VN."}, "notes": ["The spectrum is that of independent particles, without local fields or spin–orbit coupling. The free electrons' damping isn't calculated, but taken as 0.1 eV. The transitions between bands are smeared by 0.1 eV, and their lifetimes, which would smooth peaks and dips, are left out.", "A reflectance is a flat surface's at normal incidence, and the colour is that of its mirror reflection in daylight. They and ε are means over polarisations. The film is free-standing and has that mean ε, and the sunlight is AM1.5G. The sphere is far smaller than the wavelength, and a value for a range is a mean over photon energy. The dip is the lowest clear local minimum from 390 to 750 nm, and its place is only rough.", "The lowest plasmon is taken as the first energy at which ε₁ rises through zero with an ε₂ under 2, or under 5 if that zero is sharp. The strongest peak of energy loss can lie far higher. Over 8 eV ε₁ often grazes zero, so the plasmon can be many eV wide, and another zero could have counted. Its energy hasn't been tested against measurement."], "values": {"unscreened_plasma_energy_of_free_electrons_eV": 5.28, "least_unscreened_plasma_energy_over_polarisations_eV": 4.95, "polarisation_of_plasmon_and_onset": "none, as they are those of the mean ε", "lowest_plasmon_eV": 18.69, "interband_onset_eV": null, "reflectance_percent": {"450 nm": 37, "550 nm": 34, "633 nm": 38, "650 nm": 37}, "permittivity_at_633_nm": {"ε1": 6.1, "ε2": 9.6}, "dip_in_reflectance": {"wavelength_nm": 540, "reflectance_percent": 33}, "interband_ε2": {"0.5 eV": 7.5, "0.75 eV": 3.1, "1 eV": 2.2, "1.25 eV": 2.6, "1.5 eV": 3.9, "2 eV": 9.4, "3 eV": 9.8, "5 eV": 8.0}, "colour_CIELAB": {"L*": 66, "a*": 4, "b*": -2, "C*": 4}, "sunlight_absorbed_by_an_opaque_piece_percent": 52, "daylight_through_a_10_nm_film_percent": 43, "width_of_hyperbolic_range_eV": 0.0, "absorption_of_a_small_sphere_in_water_um2_per_um3": {"400 to 700 nm": 15, "700 to 1350 nm": 14}, "mean_interband_ε2_from_800_to_2500_nm": 3.3}, "structure": {"cell": {"a": 3.214, "c": 7.415}, "sites": [["Y", "1a", 0, 0, 0], ["Sc", "1b", 0, 0, 0.5], ["B", "4h", "1/3", "2/3", 0.2655]], "relaxed_in": "r²SCAN", "starting_structure": "a calculated one from the Open Quantum Materials Database"}, "ground_state": {"method": "r²SCAN", "program": "dft", "energy_above_hull_meV_per_atom": 14, "magnetic_order": "none"}, "notes_on_the_results": {"notes": ["The free electrons' plasma energy is 5.28 eV (5.4 across c and 5.0 along c). The mean ε₁ first rises through zero at 1.40 eV, but with an ε₂ of 4.4 that is too damped to count as a plasmon. With such a loss a zero counts only if its width is under a fifth of its energy, and this one's width is 0.40 eV. The lowest zero that is sharp, or has little loss, is the plasmon at 18.69 eV. By axis, the lowest plasmons are: none under 8 eV (a zero at 1.41 eV is too damped) across c and 1.39 eV along c.", "Up to 8 eV, the mean ε₂ of the transitions between bands has local peaks of 10 at 3.4 eV and 9.4 at 5.2 eV. It is already over 1 at 0.3 eV, the lowest energy that is looked at, so no onset is given. A clear window, in which it stays under 1 just above the plasmon, is looked for only where the plasmon lies under 5 eV.", "At 633 nm, depending on the polarisation, it reflects 41% across c and 32% along c, a contrast of 9 points.", "Between 0.5 and 5 eV, a small sphere of it in water absorbs with its most prominent peak at 1.26 eV, where its cross-section for each volume is 41 μm² per μm³ and ε is −3.4 + 1.9i for the polarisation that absorbs most. The sphere's plasmon needs ε₁ near −3.5 and a small ε₂."]}, "run_times": {"this_property": ["r²SCAN single point with independent-particle optics (6 atoms, 1,176 k-points, 51 bands, k·p interpolation between the k-points): 31 s on 4 vCPUs (AMD EPYC)."]}}